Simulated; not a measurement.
{"formula": "SrHf(PO4)2", "space_group": "P-3", "property": "lattice thermal conductivity", "of": {"temperature_K": 300}, "method": {"name": "harmonic phonons by finite displacements in r²SCAN", "program": "Our DFT code for the forces and phonopy 4.13 for the interpolation, with our own scripts for the force constants and sums", "known_error": "In our tests of r²SCAN, 11 of 136 crystals with a measured structure had an imaginary mode, and in 7 crystals whose lowest mode was at 20i to 73i cm⁻¹, VASP's lay within 9 cm⁻¹ of it."}, "notes": ["The values leave out spin–orbit coupling.", "The remaining notes are on the crystal's structure and ground state.", "The gap in r²SCAN is typically 20 to 30% too narrow, by our tests."], "caution": "Some of these results are doubtful; see the notes after them.", "values": {"conductivity_W_per_m_K": null}, "structure": {"cell": {"a": 5.155, "c": 7.149}, "sites": [["Sr", "1a", 0, 0, 0], ["Hf", "1b", 0, 0, 0.5], ["P", "2d", "1/3", "2/3", 0.2403], ["O", "2d", "1/3", "2/3", 0.0304], ["O", "6g", 0.1211, 0.3495, 0.3178]], "relaxed_in": "r²SCAN", "starting_structure": "a calculated one from the Alexandria database"}, "ground_state": {"method": "r²SCAN", "program": "our DFT code", "energy_above_hull_meV_per_atom": 28, "magnetic_order": "none"}, "notes_on_the_results": {"notes": ["No conductivity was calculated, since the Boltzmann equation needs every phonon to be real.", "There are imaginary modes at 4 of the 4 wavevectors that were calculated. The lowest calculated mode is 66i cm⁻¹ at A. It has 58% of its kinetic energy on O and 40% on Sr. So the crystal would distort at 0 K, unless zero-point motion prevents it. Heat can make such a structure stable, which harmonic phonons can't show.", "The remaining notes are on the crystal's structure and ground state.", "Another structure of this formula, one built by analogy with a form of SrTiP₂O₈, in space group C2/c, lies 24 meV per atom below the crystal."]}, "run_times": {"this_property": ["Our DFT code, r²SCAN single point, 60 runs: from 13 s (12 atoms, 72 k-points) to 56 s (24 atoms, 36 k-points) on 4 vCPUs (Intel Xeon), summing to 31 min.", "Our DFT code, r²SCAN DFPT permittivity and Born charges with their ground state (12 atoms, 72 k-points, further k-points of its own for the field's response): 10 s on 16 vCPUs (Intel Xeon).", "phonopy, phonon spectrum and thermal properties from given force constants (12 atoms): 6 s on 4 vCPUs (AMD EPYC).", "phonopy, phonon density of states from given force constants (12 atoms): 3 s on 4 vCPUs (AMD EPYC).", "Together these used 2.1 vCPU-hours."]}}